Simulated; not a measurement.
{"formula": "Mo2Co3Ir3", "space_group": "P-6m2", "property": "electric field gradients and quadrupole couplings", "method": {"name": "r²SCAN", "program": "our DFT code", "known_error": "In our tests on 74 crystals, none a known magnet or with a U, 83 quadrupole couplings lay typically 10% from the measured ones, but small ones can be far off, and in four salts with nearly degenerate d orbitals Fe's Mössbauer splittings were mostly 1.6 to 3 times too large."}, "notes": ["The gradients are for atoms at rest. Vzz is the tensor's principal value of largest size. A coupling is the size of eQVzz/h, for the isotope's tabulated quadrupole moment Q (Stone, IAEA, INDC(NDS)-0833, 2021). A site's number counts its element's sites in the structure's order. The gradients are calculated with harder PAW data than usual, which can change the gradients at elements other than Ir by about a tenth.", "Spin–orbit coupling is left out, which can move the gradients at and beside Ir. In our tests it moved some heavy elements' by next to nothing, and Bi's in Bi₂Se₃ by over half.", "The gradient at Ir is less sure than the known error says. In our repeats of gradients over 0.3 × 10²¹ V/m² that passed our other checks, our DFT code's and VASP's sizes differed by over a quarter at 17 of 48 sites of Ni and 12 of 44 of Ir, against 4% of all others.", "The gradients are those of the magnetic state, whose order, uneven filling of the orbitals or slight distortion can give a site a gradient or an asymmetry that the structure's symmetry forbids. Where it makes a site's atoms differ, the largest is given. An NQR line leaves out the hyperfine field of that order, which would split it.", "The remaining notes are on the crystal's structure and ground state.", "r²SCAN puts the magnetic metals Cr, Fe and Co too low in energy beside many of their compounds, so one that has been made can seem unstable, most of all where that element is among its competing phases.", "r²SCAN can give a metal moments that are too large, or that the real one lacks, and can choose the wrong order."], "caution": "Some of these results are doubtful; see the notes after them.", "structure": {"cell": {"a": 5.366, "c": 4.252}, "sites": [["Mo", "1a", 0, 0, 0], ["Mo", "1d", "1/3", "2/3", 0.5], ["Co", "3j", 0.499, 0.501, 0], ["Ir", "3k", 0.8305, 0.1695, 0.5]], "relaxed_in": "r²SCAN", "starting_structure": "a calculated one from the Open Quantum Materials Database"}, "values": {"sites": {"Mo1": {"Vzz_1e21_V_per_m2": -9.11, "asymmetry": 0.0, "isotope": "95Mo", "quadrupole_coupling_size_MHz": 4.85, "highest_NQR_line_MHz": 1.45}, "Mo2": {"Vzz_1e21_V_per_m2": 3.38, "asymmetry": 0.0, "isotope": "95Mo", "quadrupole_coupling_size_MHz": 1.8, "highest_NQR_line_MHz": 0.54}, "Co": {"Vzz_1e21_V_per_m2": -1.92, "asymmetry": 0.64, "isotope": "59Co", "quadrupole_coupling_size_MHz": 19.5, "highest_NQR_line_MHz": 4.0}}}, "ground_state": {"method": "r²SCAN", "program": "our DFT code", "energy_above_hull_meV_per_atom": 73, "magnetic_order": "ferromagnetic"}, "notes_on_the_results": {"notes": ["At Ir, a coarser mesh of k-points changes the gradient by 7%.", "By Löwdin's projections, Ir's d orbitals hold 7.89 electrons, and dxy + dx²−y² − (dxz + dyz)/2 − dz² is +0.07, with z along the axis of Vzz. These counts move charge from anions to cations, so they compare only between sites with like neighbours, and to about 0.03 electron. A positive imbalance makes Vzz more positive, but uneven p orbitals, which aren't counted, often outweigh it.", "At Mo1, Mo2 and Co, a coarser mesh of k-points may change the gradient by up to a quarter, or by 0.04 × 10²¹ V/m² where it is small."]}, "run_times": {"this_property": ["Our DFT code, r²SCAN single point with electric field gradients, 2 runs (8 atoms, spin-polarised, 800 eV cutoff): 3.5 min (2,160 k-points) and 8.4 min (4,275 k-points) on 16 vCPUs (Intel Xeon).", "Our DFT code, r²SCAN single point (8 atoms, 1,200 k-points, spin-polarised): 3.7 min on 4 vCPUs (Intel Xeon).", "Together these used 3.4 vCPU-hours."]}}